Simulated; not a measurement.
{"formula": "Tm(OH)2Br", "space_group": "P2_1/m", "property": "effective masses", "method": {"name": "r²SCAN+rVV10 without spin–orbit coupling or phonons, as the bare bands' conductivity masses, averaged over each edge's carriers at 300 K", "program": "Our DFT code and BoltzTraP2 26.3.1", "known_error": "We have no test with 4f electrons in the core, and in our tests against HSE06 with spin–orbit coupling, r²SCAN's mean masses were 8% off for the electrons of 12 semiconductors and 13% off for the holes of nine, which were mostly too light."}, "notes": ["The layers lie in the ab plane.", "A carrier's mass is the harmonic mean over directions.", "The distance to the next band is the least at one k-point, among the states within 0.1 eV of the edge.", "Real 4f levels, which are left out, can lie within the gap, and then take the place of a band edge.", "The remaining notes are on the crystal's structure and ground state.", "Tm is calculated as trivalent, with its 4f electrons held in the core, so their moment and levels are left out. Its PAW file is pslibrary's, regenerated with an added f projector that was set by agreement with VASP.", "Tm's empty 4f level may really lie below the conduction band, and narrow the gap.", "The gap in r²SCAN+rVV10 is usually too narrow, unless a real 4f level lies inside it."], "values": {"electron_mass_mₑ": 1.1, "electron_masses_by_direction_mₑ": {"at 7° from [101]": 0.78, "along b": 0.97, "at 14° from [10−1]": 2.4}, "electron_mass_within_layers_mₑ": 1.2, "electron_density_of_states_mass_mₑ": 1.2, "effective_density_of_conduction_states_at_300_K_per_cm3": 3.1e+19, "conduction_bottom_at": "Γ", "distance_to_the_next_conduction_band_eV": 0.54, "hole_mass_mₑ": 1.8, "hole_masses_by_direction_mₑ": {"at 5° from a": 0.88, "along b": 3.0, "at 5° from the normal to the ab plane": 6.4}, "hole_mass_within_layers_mₑ": 1.4, "hole_density_of_states_mass_mₑ": 2.8, "effective_density_of_valence_states_at_300_K_per_cm3": 1.2e+20, "valence_top_at": "Γ", "distance_to_the_next_valence_band_eV": 0.0}, "structure": {"cell": {"a": 6.149, "b": 3.582, "c": 6.835, "beta": 105.68}, "sites": [["Tm", "2e", 0.2187, 0.25, 0.3997], ["O", "2e", 0.0444, 0.25, 0.6531], ["O", "2e", 0.6063, 0.25, 0.4163], ["H", "2e", 0.1343, 0.25, 0.7936], ["H", "2e", 0.6226, 0.25, 0.2792], ["Br", "2e", 0.7235, 0.25, 0.9245]], "relaxed_in": "r²SCAN+rVV10", "starting_structure": "a calculated one, made by putting other elements into a structure from the Materials Project or the Crystallography Open Database and relaxing it with the learned potential PET-OMat"}, "ground_state": {"method": "r²SCAN+rVV10", "program": "our DFT code", "energy_above_hull_meV_per_atom": 0, "magnetic_order_without_4f_moments": "none"}, "run_times": {"this_property": ["Our DFT code, r²SCAN+rVV10 single point with band energies, 5 runs (12 atoms, 72 k-points): from 4 s (bands at 254 k-points) to 11 s (bands at 320 k-points) on 16 vCPUs, summing to 41 s.", "BoltzTraP2, band interpolation and Boltzmann transport (12 atoms, 3 bands, 615 irreducible k-points): 7 s on 4 vCPUs (AMD EPYC).", "Together these used 11 vCPU-minutes."]}}